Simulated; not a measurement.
{"formula": "TlFe2AuCl8", "space_group": "P-1", "property": "band gap", "method": {"name": "HSE06, without phonons or spin–orbit coupling, but for the values that name the coupling", "program": "dft", "known_error": "In our tests on 44 magnetic insulators of 3d metals, HSE06 missed the measured gap, mostly an edge of absorption, by 0.7 eV on average, and was usually too wide."}, "notes": ["Those differ slightly, which adds to the error of any difference between the runs, and can by itself fail a check.", "Whether the gap is direct is judged in the zone of the magnetic cell, which is twice as large as the crystal's primitive cell and folds its bands.", "Excitations within a partly filled d shell can absorb light far below this gap.", "That is with the moments along c, and is only an estimate, since a magnet's band edges may be other states in the two methods.", "The remaining notes are on the crystal's structure and ground state.", "r²SCAN+U+rVV10 can choose the wrong magnetic order, or give one to a crystal that really has none."], "structure": {"cell": {"a": 6.501, "b": 6.592, "c": 8.839, "alpha": 75.83, "beta": 87.91, "gamma": 61.54}, "sites": [["Tl", "1a", 0, 0, 0], ["Fe", "2i", 0.3282, 0.4363, 0.762], ["Au", "1f", 0.5, 0, 0.5], ["Cl", "2i", 0.0311, 0.7974, 0.6911], ["Cl", "2i", 0.2362, 0.1977, 0.661], ["Cl", "2i", 0.3375, 0.5915, 0.3125], ["Cl", "2i", 0.3523, 0.3011, 0.0174]], "relaxed_in": "r²SCAN+U+rVV10 (U = 2.5 eV on Fe)", "starting_structure": "a calculated one from the Alexandria database"}, "values": {"band_gap_eV": 2.84, "gap_type": "indirect, but nearly direct", "least_direct_gap_eV": 2.86, "band_gap_with_spin_orbit_eV": 2.65, "sizes_of_the_largest_moments_within_atomic_spheres_μB": {"Fe": 3.91, "Cl": 0.16}}, "ground_state": {"method": "r²SCAN+U+rVV10", "program": "dft", "energy_above_hull_meV_per_atom": 71, "band_gap_eV": 2.01, "band_gap_with_spin_orbit_eV": 1.82, "magnetic_order": "antiferromagnetic"}, "notes_on_the_results": {"notes": ["The gap with spin–orbit coupling is HSE06's, less the 0.19 eV that the coupling takes from the gap in r²SCAN+U+rVV10 on this structure.", "The remaining notes are on the crystal's structure and ground state.", "The crystal's relaxation began in space group C2/m with 12 atoms in the primitive cell, and didn't keep that symmetry."]}, "run_times": {"this_property": ["HSE06 single point with band energies (24 atoms, 18 k-points, bands at 9 k-points, spin-polarised): 4.0 min on 32 vCPUs (Intel Xeon).", "PBEsol+U single point (24 atoms, 6 k-points, spin-polarised): 12 s on 4 vCPUs (Intel Xeon).", "PBEsol+U single point (24 atoms, 6 k-points, spin-polarised): 6 s on 16 vCPUs (Intel Xeon).", "HSE06 single point with band energies, 2 runs (24 atoms, 18 k-points, bands at 9 k-points, spin-polarised): 12 to 20 min each on 32 vCPUs (Intel Xeon).", "PBEsol+U search for the lowest filling of the orbitals (24 atoms, 6 k-points, spin-polarised, light settings): 29 s on 4 vCPUs (Intel Xeon).", "Together these used 19 vCPU-hours."]}}